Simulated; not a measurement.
{"formula": "K6Si2OS6", "space_group": "P2_1/c", "property": "band gap", "method": {"name": "HSE06, without phonons or spin–orbit coupling, but for the values that name the coupling", "program": "dft"}, "values": {"band_gap_eV": 4.45, "gap_type": "direct", "valence_top_at": "Γ", "conduction_bottom_at": "Γ", "least_direct_gap_eV": 4.45, "band_gap_with_spin_orbit_eV": 4.45}, "structure": {"cell": {"a": 8.623, "b": 11.625, "c": 8.285, "beta": 111.44}, "sites": [["K", "4e", 0.0494, 0.2195, 0.6916], ["K", "4e", 0.2692, 0.5629, 0.2821], ["K", "4e", 0.4954, 0.1707, 0.4892], ["Si", "4e", 0.1851, 0.5106, 0.6508], ["O", "2a", 0, 0, 0], ["S", "4e", 0.1623, 0.0237, 0.3925], ["S", "4e", 0.259, 0.682, 0.6312], ["S", "4e", 0.3313, 0.1161, 0.0885]], "relaxed_in": "r²SCAN+rVV10", "starting_structure": "a calculated one from the Materials Project"}, "ground_state": {"method": "r²SCAN+rVV10", "program": "dft", "energy_above_hull_meV_per_atom": 0, "band_gap_eV": 3.84, "magnetic_order": "none"}, "notes_on_the_results": {"notes": ["Spin–orbit coupling doesn't change the gap in r²SCAN on this structure, and so is taken not to change HSE06's."], "on_the_method": {"known_error": "In our tests on crystals other than halides to which it gave 4 to 6 eV, HSE06 missed 14 measured band gaps by 0.4 eV on average, nearly always too narrow, and 28 edges of absorption by as much, either way."}}, "run_times": {"this_property": ["HSE06 single point with band energies (30 atoms, 8 k-points, bands at 4 k-points): 31 s on 32 vCPUs (AMD EPYC).", "r²SCAN single point (30 atoms, 12 k-points): 19 s on 4 vCPUs (AMD EPYC).", "r²SCAN single point (30 atoms, 48 k-points): 14 s on 16 vCPUs (AMD EPYC).", "r²SCAN single point with band energies, 2 runs (30 atoms, 12 k-points): 9 s (bands at 5 k-points) and 26 s (bands at 62 k-points) on 16 vCPUs (AMD EPYC).", "r²SCAN+SOC single point with band energies (30 atoms, 12 k-points, with a search for the band edges over many further k-points): 37 s on 16 vCPUs (AMD EPYC).", "Together these used 41 vCPU-minutes.", "Of these, the runs added for a study of the band edges with spin–orbit coupling (methods run: r²SCAN, r²SCAN+SOC) used 24 vCPU-minutes.", "A calculation may also rest on runs that weren't added for it."]}}